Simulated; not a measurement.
{"formula": "BaCeAu2Sn2", "space_group": "P-3m1", "property": "band gap", "method": {"name": "HSE06, without phonons or spin–orbit coupling", "program": "dft", "known_error": "In our tests HSE06 closed several narrow gaps, of up to 0.3 eV, and an optical one of 0.75 eV. A zero can also be false where the real crystal has a lower symmetry."}, "notes": ["The remaining notes are on the crystal's structure and ground state.", "r²SCAN leaves the 4f electron of trivalent Ce at the Fermi level, which can make an insulator a metal. A partly filled 4f shell has several states in r²SCAN, and a calculation can end in one that is up to 0.1 eV per atom above the lowest.", "r²SCAN can give a metal moments that are too large, or that the real one lacks, and can choose the wrong order."], "structure": {"cell": {"a": 4.832, "c": 8.389}, "sites": [["Ba", "1a", 0, 0, 0], ["Ce", "1b", 0, 0, 0.5], ["Au", "2d", "1/3", "2/3", 0.3002], ["Sn", "2d", "1/3", "2/3", 0.7108]], "relaxed_in": "r²SCAN", "starting_structure": "a calculated one from the Alexandria database"}, "values": {"band_gap_eV": 0.0}, "ground_state": {"method": "r²SCAN", "program": "dft", "energy_above_hull_meV_per_atom": 5, "band_gap_eV": 0.0, "band_gap_with_spin_orbit_eV": 0.0, "magnetic_order": "antiferromagnetic"}, "run_times": {"this_property": ["HSE06 single point with band energies (12 atoms, 54 k-points, bands at 13 k-points, spin-polarised): 24 min on 16 vCPUs (Intel Xeon).", "HSE06 single point with band energies (12 atoms, 54 k-points, bands at 13 k-points, spin-polarised): 11 min on 32 vCPUs (Intel Xeon).", "PBEsol+U single point, 2 runs (12 atoms, 12 k-points, spin-polarised): 12 to 49 s each on 4 vCPUs (Intel Xeon).", "PBEsol+U search for the lowest filling of the orbitals (12 atoms, 12 k-points, spin-polarised, light settings): 38 s on 4 vCPUs (Intel Xeon).", "Together these used 12 vCPU-hours."]}}